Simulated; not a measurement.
{"formula": "LaHf5", "space_group": "P-62m", "property": "electric field gradients and quadrupole couplings", "method": {"name": "r²SCAN", "program": "dft", "known_error": "In our tests on 74 crystals, 83 quadrupole couplings of various elements lay typically 10% from the measured ones, and within 25% four times in five, though small ones can be far off."}, "notes": ["The gradients are for atoms at rest. Vzz is the tensor's principal value of largest size. A coupling is the size of eQVzz/h, for the isotope's tabulated quadrupole moment Q (Stone, IAEA, INDC(NDS)-0833, 2021). A site's number counts its element's sites in the structure's order.", "Spin–orbit coupling is left out, which can move the gradients at and beside Hf. In our tests it moved some heavy elements' by next to nothing, and Bi's in Bi₂Se₃ by over half."], "caution": "Some of these results are doubtful; see the notes after them.", "values": {"sites": {"La": {"Vzz_1e21_V_per_m2": -1.51, "asymmetry": 0.0, "Vzz_axis": "along c", "isotope": "139La", "quadrupole_coupling_size_MHz": 7.52, "highest_NQR_line_MHz": 1.61}, "Hf1": {"Vzz_1e21_V_per_m2": -7.91, "asymmetry": 0.0, "isotope": "177Hf", "quadrupole_coupling_size_MHz": 645, "highest_NQR_line_MHz": 138}, "Hf2": {"Vzz_1e21_V_per_m2": -13.7, "asymmetry": 0.5, "isotope": "177Hf", "quadrupole_coupling_size_MHz": 1120, "highest_NQR_line_MHz": 234}}}, "structure": {"cell": {"a": 5.683, "c": 5.206}, "sites": [["La", "1a", 0, 0, 0], ["Hf", "2c", "1/3", "2/3", 0], ["Hf", "3g", 0.3661, 0, 0.5]], "relaxed_in": "r²SCAN", "starting_structure": "a calculated one from the Open Quantum Materials Database"}, "ground_state": {"method": "r²SCAN", "program": "dft", "energy_above_hull_meV_per_atom": 160, "magnetic_order": "none"}, "notes_on_the_results": {"notes": ["At Hf1 and Hf2, a coarser mesh of k-points may change the gradient by up to a quarter, or by 0.04 × 10²¹ V/m² where it is small."]}, "run_times": {"this_property": ["r²SCAN single point with electric field gradients (6 atoms, 3,600 k-points): 32 s on 16 vCPUs (Intel Xeon).", "r²SCAN single point with electric field gradients (6 atoms, 1,452 k-points): 1.8 min on 4 vCPUs (Intel Xeon).", "Together these used 16 vCPU-minutes."]}}